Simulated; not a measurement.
{"material": "amorphous Tb₀.₉Sc₀.₁O₁.₅ on 4H-SiC", "family": "amorphous insulators on GaN and silicon carbide", "design": {"channel": "4H-SiC", "host": "Tb", "guest": "Sc", "share": 0.1, "nitrogen": 0}, "what": "one periodic stack of amorphous Tb₀.₉Sc₀.₁O₁.₅ and 4H-SiC(0001), with two interfaces", "formula": "Sc4Tb34C120H24O69Si120", "method": "Quenched from the melt with the learned potential PET-MAD, and partly relaxed in r²SCAN (our DFT code) with the channel's inner planes held. The barriers use this stack's line-up, HSE06 edges for the channel, and dielectric-dependent PBE0 edges for the vibrating glass. The channel is two mirrored halves, whose backs are capped with hydrogen and face each other across a gap.", "check_against_measurements": {"summary": "Barriers for holes were compared with 18 photoemission values from three groups, mostly of simple oxides on GaN. A change of insulator within one group's values was 0.63 eV off, against 1.03 eV for predicting no change, but among the metal oxides alone it was hardly better than predicting no change. Barriers for electrons failed the same check (1.6 eV off, no better than no change), and oxynitrides, the interface's own dipole and the other properties are unchecked.", "properties": {"barrier for holes": {"bar": "missed, with an error in a change of 0.63 eV, where 0.5 was allowed and predicting no change gives 1.03", "least_change_taken_as_resolved": "0.65 eV"}}, "failed": {"barrier for electrons": "an error in a change of 1.63 eV, against a bar of 0.50 and 1.60 for predicting no change"}}, "known_limit": "Against 12 measured cases on GaN and SiC, ten of this method's conduction edges were within about 0.8 eV, as often high as low. MgO's was about 3 eV too low, and that of an oxide of Al and Ti 1.5 eV too high. So a change in the barrier for electrons between insulators was no better than predicting none. Where our DFT code holds a lanthanide's 4f shell in the core, it uses pslibrary's PAW files with an added f projector. That projector was set by agreement with VASP, so a repeat in VASP isn't wholly independent.", "caveats": ["The learned potential treated Tb as Y. DFT has Tb with its 4f shell in the core, so the edges leave out any 4f levels.", "By our own rule, a cell is partly crystallised if its cations' strongest Bragg peak is over half a perfect crystal's. Glassy ones have 0.15 to 0.4 of it, and some lie between.", "The hybrid's gaps of these glasses can miss those of real films by about 2 eV either way. Silica's is 9.9 eV against a measured 8.9 (Afanas'ev and Stesmans, 2000), and MgO's barriers on GaN are 2.3 eV for holes and 0.1 for electrons, against a measured 1.2 and 2.8 (Supardan and colleagues, 2019)."], "quench_ps": 13.8, "partly_crystallised": false, "strongest_bragg_peak_of_the_cations": 0.274, "barriers_ev": {"electrons": -0.461, "holes": 2.731}, "r2scan_gap_at_one_k_point_ev": 1.952, "largest_force_left_ev_angstrom": 0.419, "structure_from_learned_potential": {"lattice_angstrom": [[9.228, 5.328, 0.0], [-9.228, 5.328, 0.0], [0.0, 0.0, 47.49]], "sites_fractional": [["Si", 0.9961, 0.4987, 0.5782], ["Si", 0.1607, 0.8355, 0.5794], ["Si", 0.0045, 0.0121, 0.5769], ["Si", 0.1643, 0.34, 0.5781], ["Si", 0.3332, 0.6691, 0.5777], ["Si", 0.3319, 0.1707, 0.5784], ["Si", 0.4944, 0.5015, 0.5772], ["Si", 0.6762, 0.8342, 0.5776], ["Si", 0.5005, 0.0012, 0.5762], ["Si", 0.6651, 0.3334, 0.5771], ["Si", 0.8285, 0.6613, 0.5753], ["Si", 0.8322, 0.1673, 0.5782], ["C", 0.1648, 0.6698, 0.5654], ["C", 0.3303, 0.0008, 0.565], ["C", 0.1697, 0.1745, 0.5639], ["C", 0.3305, 0.5031, 0.5637], ["C", 0.5042, 0.8343, 0.5648], ["C", 0.4986, 0.3349, 0.5644], ["C", 0.6643, 0.6652, 0.5632], ["C", 0.835, 0.0033, 0.5638], ["C", 0.666, 0.1678, 0.5638], ["C", 0.8318, 0.4979, 0.5632], ["C", 0.9967, 0.8362, 0.5648], ["C", 0.9972, 0.3339, 0.564], ["Si", 0.1662, 0.6673, 0.5249], ["Si", 0.3323, 0.9999, 0.5247], ["Si", 0.1674, 0.1685, 0.5243], ["Si", 0.3325, 0.5003, 0.5242], ["Si", 0.5009, 0.8331, 0.5245], ["Si", 0.4995, 0.3333, 0.5245], ["Si", 0.6659, 0.6664, 0.5239], ["Si", 0.8336, 0.0007, 0.5242], ["Si", 0.6669, 0.1671, 0.5242], ["Si", 0.8331, 0.4991, 0.5239], ["Si", 0.9998, 0.8341, 0.5245], ["Si", 0.9994, 0.3333, 0.5245], ["C", 0.1667, 0.5, 0.5109], ["C", 0.3333, 0.8333, 0.5109], ["C", 0.1667, 1.0, 0.5109], ["C", 0.3333, 0.3333, 0.5109], ["C", 0.5, 0.6667, 0.5109], ["C", 0.5, 0.1667, 0.5109], ["C", 0.6667, 0.5, 0.5109], ["C", 0.8333, 0.8333, 0.5109], ["C", 0.6667, 1.0, 0.5109], ["C", 0.8333, 0.3333, 0.5109], ["C", 0.0, 0.6667, 0.5109], ["C", 0.0, 0.1667, 0.5109], ["Si", 0.1667, 0.5, 0.471], ["Si", 0.3333, 0.8333, 0.471], ["Si", 0.1667, 1.0, 0.471], ["Si", 0.3333, 0.3333, 0.471], ["Si", 0.5, 0.6667, 0.471], ["Si", 0.5, 0.1667, 0.471], ["Si", 0.6667, 0.5, 0.471], ["Si", 0.8333, 0.8333, 0.471], ["Si", 0.6667, 1.0, 0.471], ["Si", 0.8333, 0.3333, 0.471], ["Si", 0.0, 0.6667, 0.471], ["Si", 0.0, 0.1667, 0.471], ["C", 0.1667, 0.6667, 0.4577], ["C", 0.3333, 0.0, 0.4577], ["C", 0.1667, 0.1667, 0.4577], ["C", 0.3333, 0.5, 0.4577], ["C", 0.5, 0.8333, 0.4577], ["C", 0.5, 0.3333, 0.4577], ["C", 0.6667, 0.6667, 0.4577], ["C", 0.8333, 0.0, 0.4577], ["C", 0.6667, 0.1667, 0.4577], ["C", 0.8333, 0.5, 0.4577], ["C", 0.0, 0.8333, 0.4577], ["C", 0.0, 0.3333, 0.4577], ["Si", 0.1667, 0.6667, 0.418], ["Si", 0.3333, 0.0, 0.418], ["Si", 0.1667, 0.1667, 0.418], ["Si", 0.3333, 0.5, 0.418], ["Si", 0.5, 0.8333, 0.418], ["Si", 0.5, 0.3333, 0.418], ["Si", 0.6667, 0.6667, 0.418], ["Si", 0.8333, 0.0, 0.418], ["Si", 0.6667, 0.1667, 0.418], ["Si", 0.8333, 0.5, 0.418], ["Si", 0.0, 0.8333, 0.418], ["Si", 0.0, 0.3333, 0.418], ["C", 1.0, 0.5, 0.4049], ["C", 0.1667, 0.8333, 0.4049], ["C", 0.0, 0.0, 0.4049], ["C", 0.1667, 0.3333, 0.4049], ["C", 0.3333, 0.6667, 0.4049], ["C", 0.3333, 0.1667, 0.4049], ["C", 0.5, 0.5, 0.4049], ["C", 0.6667, 0.8333, 0.4049], ["C", 0.5, 1.0, 0.4049], ["C", 0.6667, 0.3333, 0.4049], ["C", 0.8333, 0.6667, 0.4049], ["C", 0.8333, 0.1667, 0.4049], ["Si", 1.0, 0.5, 0.365], ["Si", 0.1667, 0.8333, 0.365], ["Si", 0.0, 0.0, 0.365], ["Si", 0.1667, 0.3333, 0.365], ["Si", 0.3333, 0.6667, 0.365], ["Si", 0.3333, 0.1667, 0.365], ["Si", 0.5, 0.5, 0.365], ["Si", 0.6667, 0.8333, 0.365], ["Si", 0.5, 1.0, 0.365], ["Si", 0.6667, 0.3333, 0.365], ["Si", 0.8333, 0.6667, 0.365], ["Si", 0.8333, 0.1667, 0.365], ["C", 0.1667, 0.6667, 0.3517], ["C", 0.3333, 0.0, 0.3517], ["C", 0.1667, 0.1667, 0.3517], ["C", 0.3333, 0.5, 0.3517], ["C", 0.5, 0.8333, 0.3517], ["C", 0.5, 0.3333, 0.3517], ["C", 0.6667, 0.6667, 0.3517], ["C", 0.8333, 0.0, 0.3517], ["C", 0.6667, 0.1667, 0.3517], ["C", 0.8333, 0.5, 0.3517], ["C", 0.0, 0.8333, 0.3517], ["C", 0.0, 0.3333, 0.3517], ["H", 0.1667, 0.6667, 0.3292], ["H", 0.3333, 0.0, 0.3292], ["H", 0.1667, 0.1667, 0.3292], ["H", 0.3333, 0.5, 0.3292], ["H", 0.5, 0.8333, 0.3292], ["H", 0.5, 0.3333, 0.3292], ["H", 0.6667, 0.6667, 0.3292], ["H", 0.8333, 0.0, 0.3292], ["H", 0.6667, 0.1667, 0.3292], ["H", 0.8333, 0.5, 0.3292], ["H", 0.0, 0.8333, 0.3292], ["H", 0.0, 0.3333, 0.3292], ["Si", 0.0013, 0.503, 0.9996], ["Si", 0.1681, 0.8339, 1.0], ["Si", 0.003, 0.0019, 0.999], ["Si", 0.1632, 0.331, 0.9987], ["Si", 0.3339, 0.6685, 0.9998], ["Si", 0.3337, 0.1682, 0.9998], ["Si", 0.4968, 0.5019, 0.9986], ["Si", 0.6669, 0.8387, 0.0005], ["Si", 0.5008, 0.0018, 0.0021], ["Si", 0.6677, 0.3374, 0.9992], ["Si", 0.8314, 0.6677, 0.9992], ["Si", 0.834, 0.1711, 0.0011], ["C", 0.168, 0.6685, 0.0133], ["C", 0.3329, 0.001, 0.0135], ["C", 0.1665, 0.1675, 0.013], ["C", 0.3304, 0.4993, 0.0123], ["C", 0.4994, 0.8342, 0.0139], ["C", 0.5005, 0.337, 0.0123], ["C", 0.6651, 0.6682, 0.0126], ["C", 0.8362, 0.0035, 0.0129], ["C", 0.667, 0.1702, 0.0138], ["C", 0.8338, 0.503, 0.0127], ["C", 0.9999, 0.8337, 0.0123], ["C", 0.0007, 0.3359, 0.0132], ["Si", 0.1669, 0.6669, 0.0529], ["Si", 0.3329, 0.0001, 0.0532], ["Si", 0.1665, 0.1669, 0.0527], ["Si", 0.3327, 0.4995, 0.0525], ["Si", 0.4996, 0.833, 0.0533], ["Si", 0.5003, 0.3344, 0.0525], ["Si", 0.6662, 0.6665, 0.0526], ["Si", 0.8342, 0.0007, 0.0529], ["Si", 0.6669, 0.1676, 0.0533], ["Si", 0.8333, 0.5006, 0.0527], ["Si", 0.9998, 0.8333, 0.0526], ["Si", 0.0005, 0.3339, 0.0529], ["C", 0.1667, 0.5, 0.0662], ["C", 0.3333, 0.8333, 0.0662], ["C", 0.1667, 1.0, 0.0662], ["C", 0.3333, 0.3333, 0.0662], ["C", 0.5, 0.6667, 0.0662], ["C", 0.5, 0.1667, 0.0662], ["C", 0.6667, 0.5, 0.0662], ["C", 0.8333, 0.8333, 0.0662], ["C", 0.6667, 1.0, 0.0662], ["C", 0.8333, 0.3333, 0.0662], ["C", 0.0, 0.6667, 0.0662], ["C", 0.0, 0.1667, 0.0662], ["Si", 0.1667, 0.5, 0.106], ["Si", 0.3333, 0.8333, 0.106], ["Si", 0.1667, 1.0, 0.106], ["Si", 0.3333, 0.3333, 0.106], ["Si", 0.5, 0.6667, 0.106], ["Si", 0.5, 0.1667, 0.106], ["Si", 0.6667, 0.5, 0.106], ["Si", 0.8333, 0.8333, 0.106], ["Si", 0.6667, 1.0, 0.106], ["Si", 0.8333, 0.3333, 0.106], ["Si", 0.0, 0.6667, 0.106], ["Si", 0.0, 0.1667, 0.106], ["C", 0.1667, 0.6667, 0.1193], ["C", 0.3333, 0.0, 0.1193], ["C", 0.1667, 0.1667, 0.1193], ["C", 0.3333, 0.5, 0.1193], ["C", 0.5, 0.8333, 0.1193], ["C", 0.5, 0.3333, 0.1193], ["C", 0.6667, 0.6667, 0.1193], ["C", 0.8333, 0.0, 0.1193], ["C", 0.6667, 0.1667, 0.1193], ["C", 0.8333, 0.5, 0.1193], ["C", 0.0, 0.8333, 0.1193], ["C", 0.0, 0.3333, 0.1193], ["Si", 0.1667, 0.6667, 0.1591], ["Si", 0.3333, 0.0, 0.1591], ["Si", 0.1667, 0.1667, 0.1591], ["Si", 0.3333, 0.5, 0.1591], ["Si", 0.5, 0.8333, 0.1591], ["Si", 0.5, 0.3333, 0.1591], ["Si", 0.6667, 0.6667, 0.1591], ["Si", 0.8333, 0.0, 0.1591], ["Si", 0.6667, 0.1667, 0.1591], ["Si", 0.8333, 0.5, 0.1591], ["Si", 0.0, 0.8333, 0.1591], ["Si", 0.0, 0.3333, 0.1591], ["C", 1.0, 0.5, 0.1722], ["C", 0.1667, 0.8333, 0.1722], ["C", 0.0, 0.0, 0.1722], ["C", 0.1667, 0.3333, 0.1722], ["C", 0.3333, 0.6667, 0.1722], ["C", 0.3333, 0.1667, 0.1722], ["C", 0.5, 0.5, 0.1722], ["C", 0.6667, 0.8333, 0.1722], ["C", 0.5, 1.0, 0.1722], ["C", 0.6667, 0.3333, 0.1722], ["C", 0.8333, 0.6667, 0.1722], ["C", 0.8333, 0.1667, 0.1722], ["Si", 1.0, 0.5, 0.2121], ["Si", 0.1667, 0.8333, 0.2121], ["Si", 0.0, 0.0, 0.2121], ["Si", 0.1667, 0.3333, 0.2121], ["Si", 0.3333, 0.6667, 0.2121], ["Si", 0.3333, 0.1667, 0.2121], ["Si", 0.5, 0.5, 0.2121], ["Si", 0.6667, 0.8333, 0.2121], ["Si", 0.5, 1.0, 0.2121], ["Si", 0.6667, 0.3333, 0.2121], ["Si", 0.8333, 0.6667, 0.2121], ["Si", 0.8333, 0.1667, 0.2121], ["C", 0.1667, 0.6667, 0.2254], ["C", 0.3333, 0.0, 0.2254], ["C", 0.1667, 0.1667, 0.2254], ["C", 0.3333, 0.5, 0.2254], ["C", 0.5, 0.8333, 0.2254], ["C", 0.5, 0.3333, 0.2254], ["C", 0.6667, 0.6667, 0.2254], ["C", 0.8333, 0.0, 0.2254], ["C", 0.6667, 0.1667, 0.2254], ["C", 0.8333, 0.5, 0.2254], ["C", 0.0, 0.8333, 0.2254], ["C", 0.0, 0.3333, 0.2254], ["H", 0.1667, 0.6667, 0.2479], ["H", 0.3333, 0.0, 0.2479], ["H", 0.1667, 0.1667, 0.2479], ["H", 0.3333, 0.5, 0.2479], ["H", 0.5, 0.8333, 0.2479], ["H", 0.5, 0.3333, 0.2479], ["H", 0.6667, 0.6667, 0.2479], ["H", 0.8333, 0.0, 0.2479], ["H", 0.6667, 0.1667, 0.2479], ["H", 0.8333, 0.5, 0.2479], ["H", 0.0, 0.8333, 0.2479], ["H", 0.0, 0.3333, 0.2479], ["O", 0.2987, 0.1279, 0.6717], ["O", 0.839, 0.8736, 0.9164], ["O", 0.9927, 0.9836, 0.6717], ["Tb", 0.9295, 0.837, 0.6348], ["O", 0.9286, 0.7168, 0.8433], ["O", 0.8182, 0.6446, 0.6097], ["O", 0.2461, 0.4241, 0.668], ["O", 0.1727, 0.8336, 0.9651], ["O", 0.6653, 0.3355, 0.6119], ["O", 0.9668, 0.6556, 0.9005], ["Tb", 0.7111, 0.6596, 0.8198], ["Tb", 0.7804, 0.8663, 0.7018], ["O", 0.366, 0.0245, 0.7171], ["O", 0.938, 0.432, 0.6708], ["Tb", 0.5433, 0.4257, 0.7602], ["O", 0.2855, 0.4987, 0.8453], ["Sc", 0.4797, 0.2353, 0.6996], ["Tb", 0.1546, 0.543, 0.6436], ["O", 0.325, 0.1694, 0.6133], ["O", 0.4395, 0.3822, 0.7167], ["O", 0.0522, 0.7152, 0.7818], ["O", 0.5288, 0.6605, 0.9098], ["Tb", 0.4632, 0.5117, 0.872], ["O", 0.7721, 0.2164, 0.7879], ["Tb", 0.6434, 0.4998, 0.6373], ["Tb", 0.4188, 0.7678, 0.829], ["O", 0.5918, 0.8974, 0.7996], ["O", 0.9404, 0.4535, 0.8435], ["O", 0.7811, 0.3575, 0.8954], ["Tb", 0.3461, 0.8474, 0.9378], ["O", 0.8293, 0.1756, 0.9663], ["O", 0.2068, 0.9357, 0.9096], ["Tb", 0.0355, 0.3279, 0.8582], ["O", 0.9687, 0.9425, 0.7311], ["O", 0.2186, 0.6423, 0.9111], ["Tb", 0.8357, 0.5182, 0.6962], ["O", 0.7542, 0.5314, 0.7854], ["O", 0.3393, 0.3512, 0.9039], ["Tb", 0.8214, 0.0598, 0.8103], ["O", 0.4736, 0.8923, 0.8741], ["Sc", 0.6543, 0.1661, 0.9443], ["O", 0.6355, 0.3545, 0.6708], ["Tb", 0.531, 0.7595, 0.7628], ["O", 0.6371, 0.4844, 0.8543], ["Tb", 0.085, 0.8601, 0.8149], ["Tb", 0.9772, 0.4756, 0.9226], ["Tb", 0.2701, 0.4206, 0.7998], ["O", 0.2986, 0.642, 0.7855], ["O", 0.727, 0.0717, 0.9132], ["Tb", 0.5285, 0.8368, 0.6366], ["O", 0.3333, 0.1654, 0.966], ["O", 0.8051, 0.0981, 0.8554], ["Sc", 0.6585, 0.6934, 0.9441], ["O", 0.8239, 0.6732, 0.9641], ["O", 0.3067, 0.7909, 0.6633], ["Tb", 0.9996, 0.823, 0.9349], ["O", 0.1462, 0.846, 0.6145], ["O", 0.0083, 0.0013, 0.9642], ["O", 0.9814, 0.4296, 0.7536], ["O", 0.6731, 0.9786, 0.7279], ["Tb", 0.7754, 0.2152, 0.7436], ["Tb", 0.1758, 0.2095, 0.6436], ["Tb", 0.9001, 0.4521, 0.7969], ["O", 0.8825, 0.8721, 0.7978], ["Tb", 0.1347, 0.9528, 0.7041], ["O", 0.0494, 0.3218, 0.9077], ["O", 0.6725, 0.6884, 0.7356], ["O", 0.2523, 0.8376, 0.8354], ["O", 0.9896, 0.493, 0.6123], ["Tb", 0.4643, 0.9021, 0.7002], ["O", 0.5657, 0.7625, 0.6784], ["Sc", 0.8327, 0.5282, 0.8682], ["O", 0.1628, 0.3521, 0.6124], ["Tb", 0.8871, 0.7518, 0.7571], ["O", 0.5006, 0.9984, 0.6107], ["O", 0.7963, 0.6723, 0.6702], ["Tb", 0.7587, 0.2559, 0.6442], ["O", 0.6694, 0.3295, 0.7285], ["Tb", 0.1576, 0.6463, 0.7495], ["O", 0.5053, 0.0015, 0.9674], ["O", 0.3376, 0.6742, 0.6124], ["Tb", 0.2941, 0.489, 0.9338], ["Tb", 0.935, 0.118, 0.9349], ["O", 0.672, 0.3334, 0.9649], ["O", 0.0448, 0.2589, 0.8154], ["Tb", 0.1888, 0.7775, 0.8786], ["Tb", 0.339, 0.1694, 0.9231], ["O", 0.0183, 0.0344, 0.6114], ["O", 0.153, 0.3212, 0.9641], ["O", 0.597, 0.7306, 0.8494], ["O", 0.4927, 0.5153, 0.9637], ["O", 0.0051, 0.5075, 0.9657], ["O", 0.6665, 0.8463, 0.9662], ["O", 0.4879, 0.5031, 0.6113], ["O", 0.5007, 0.1163, 0.9148], ["O", 0.5248, 0.5893, 0.7896], ["Tb", 0.6736, 0.8715, 0.8865], ["Tb", 0.3448, 0.0005, 0.6397], ["O", 0.6986, 0.8312, 0.6123], ["O", 0.0205, 0.7117, 0.7209], ["O", 0.338, 0.6745, 0.965], ["O", 0.3517, 0.2946, 0.7824], ["Tb", 0.6387, 0.1403, 0.8784], ["Tb", 0.4085, 0.5489, 0.6979], ["O", 0.3622, 0.689, 0.7263], ["O", 0.5769, 0.0514, 0.6647], ["O", 0.8252, 0.1625, 0.6123]]}, "structure_after_r2scan": {"lattice_angstrom": [[9.228, 5.328, 0.0], [-9.228, 5.328, 0.0], [0.0, 0.0, 47.49]], "sites_fractional": [["Si", 0.9966, 0.4967, 0.5776], ["Si", 0.1597, 0.8308, 0.5784], ["Si", 0.0034, 0.0078, 0.5768], ["Si", 0.164, 0.3357, 0.5783], ["Si", 0.3302, 0.666, 0.5779], ["Si", 0.3328, 0.1672, 0.5789], ["Si", 0.4949, 0.5016, 0.5775], ["Si", 0.6786, 0.8326, 0.5767], ["Si", 0.5032, 0.9989, 0.5768], ["Si", 0.6656, 0.33, 0.5766], ["Si", 0.8254, 0.6554, 0.5748], ["Si", 0.8341, 0.1654, 0.5775], ["C", 0.1645, 0.6673, 0.5648], ["C", 0.3318, 0.9981, 0.5656], ["C", 0.17, 0.1709, 0.5643], ["C", 0.3297, 0.5007, 0.5642], ["C", 0.5037, 0.8309, 0.5653], ["C", 0.4985, 0.3335, 0.565], ["C", 0.6638, 0.6629, 0.5628], ["C", 0.8362, 0.0018, 0.5633], ["C", 0.6665, 0.165, 0.5637], ["C", 0.8317, 0.4946, 0.5628], ["C", 0.995, 0.8321, 0.5649], ["C", 0.9987, 0.3322, 0.5639], ["Si", 0.1663, 0.6668, 0.5246], ["Si", 0.3329, 0.9997, 0.5248], ["Si", 0.1676, 0.168, 0.5244], ["Si", 0.3323, 0.5, 0.5244], ["Si", 0.5008, 0.8325, 0.5246], ["Si", 0.4993, 0.3332, 0.5246], ["Si", 0.6657, 0.6658, 0.5236], ["Si", 0.834, 0.0005, 0.5239], ["Si", 0.6669, 0.1666, 0.5241], ["Si", 0.833, 0.4984, 0.5236], ["Si", 0.9991, 0.8332, 0.5244], ["Si", 0.9998, 0.333, 0.5244], ["C", 0.1667, 0.5, 0.5109], ["C", 0.3333, 0.8333, 0.5109], ["C", 0.1667, 1.0, 0.5109], ["C", 0.3333, 0.3333, 0.5109], ["C", 0.5, 0.6667, 0.5109], ["C", 0.5, 0.1667, 0.5109], ["C", 0.6667, 0.5, 0.5109], ["C", 0.8333, 0.8333, 0.5109], ["C", 0.6667, 1.0, 0.5109], ["C", 0.8333, 0.3333, 0.5109], ["C", 0.0, 0.6667, 0.5109], ["C", 0.0, 0.1667, 0.5109], ["Si", 0.1667, 0.5, 0.471], ["Si", 0.3333, 0.8333, 0.471], ["Si", 0.1667, 1.0, 0.471], ["Si", 0.3333, 0.3333, 0.471], ["Si", 0.5, 0.6667, 0.471], ["Si", 0.5, 0.1667, 0.471], ["Si", 0.6667, 0.5, 0.471], ["Si", 0.8333, 0.8333, 0.471], ["Si", 0.6667, 1.0, 0.471], ["Si", 0.8333, 0.3333, 0.471], ["Si", 0.0, 0.6667, 0.471], ["Si", 0.0, 0.1667, 0.471], ["C", 0.1667, 0.6667, 0.4577], ["C", 0.3333, 0.0, 0.4577], ["C", 0.1667, 0.1667, 0.4577], ["C", 0.3333, 0.5, 0.4577], ["C", 0.5, 0.8333, 0.4577], ["C", 0.5, 0.3333, 0.4577], ["C", 0.6667, 0.6667, 0.4577], ["C", 0.8333, 0.0, 0.4577], ["C", 0.6667, 0.1667, 0.4577], ["C", 0.8333, 0.5, 0.4577], ["C", 0.0, 0.8333, 0.4577], ["C", 0.0, 0.3333, 0.4577], ["Si", 0.1667, 0.6667, 0.418], ["Si", 0.3333, 0.0, 0.418], ["Si", 0.1667, 0.1667, 0.418], ["Si", 0.3333, 0.5, 0.418], ["Si", 0.5, 0.8333, 0.418], ["Si", 0.5, 0.3333, 0.418], ["Si", 0.6667, 0.6667, 0.418], ["Si", 0.8333, 0.0, 0.418], ["Si", 0.6667, 0.1667, 0.418], ["Si", 0.8333, 0.5, 0.418], ["Si", 0.0, 0.8333, 0.418], ["Si", 0.0, 0.3333, 0.418], ["C", 1.0, 0.5, 0.4049], ["C", 0.1667, 0.8333, 0.4049], ["C", 0.0, 0.0, 0.4049], ["C", 0.1667, 0.3333, 0.4049], ["C", 0.3333, 0.6667, 0.4049], ["C", 0.3333, 0.1667, 0.4049], ["C", 0.5, 0.5, 0.4049], ["C", 0.6667, 0.8333, 0.4049], ["C", 0.5, 1.0, 0.4049], ["C", 0.6667, 0.3333, 0.4049], ["C", 0.8333, 0.6667, 0.4049], ["C", 0.8333, 0.1667, 0.4049], ["Si", 1.0, 0.5, 0.365], ["Si", 0.1667, 0.8333, 0.365], ["Si", 0.0, 0.0, 0.365], ["Si", 0.1667, 0.3333, 0.365], ["Si", 0.3333, 0.6667, 0.365], ["Si", 0.3333, 0.1667, 0.365], ["Si", 0.5, 0.5, 0.365], ["Si", 0.6667, 0.8333, 0.365], ["Si", 0.5, 1.0, 0.365], ["Si", 0.6667, 0.3333, 0.365], ["Si", 0.8333, 0.6667, 0.365], ["Si", 0.8333, 0.1667, 0.365], ["C", 0.1667, 0.6667, 0.3517], ["C", 0.3333, 0.0, 0.3517], ["C", 0.1667, 0.1667, 0.3517], ["C", 0.3333, 0.5, 0.3517], ["C", 0.5, 0.8333, 0.3517], ["C", 0.5, 0.3333, 0.3517], ["C", 0.6667, 0.6667, 0.3517], ["C", 0.8333, 0.0, 0.3517], ["C", 0.6667, 0.1667, 0.3517], ["C", 0.8333, 0.5, 0.3517], ["C", 0.0, 0.8333, 0.3517], ["C", 0.0, 0.3333, 0.3517], ["H", 0.1667, 0.6667, 0.3292], ["H", 0.3333, 0.0, 0.3292], ["H", 0.1667, 0.1667, 0.3292], ["H", 0.3333, 0.5, 0.3292], ["H", 0.5, 0.8333, 0.3292], ["H", 0.5, 0.3333, 0.3292], ["H", 0.6667, 0.6667, 0.3292], ["H", 0.8333, 0.0, 0.3292], ["H", 0.6667, 0.1667, 0.3292], ["H", 0.8333, 0.5, 0.3292], ["H", 0.0, 0.8333, 0.3292], ["H", 0.0, 0.3333, 0.3292], ["Si", 0.0022, 0.5113, 0.9992], ["Si", 0.1762, 0.8389, 0.9991], ["Si", 0.0089, 0.0014, 0.9979], ["Si", 0.1616, 0.3345, 0.9992], ["Si", 0.3376, 0.6688, 0.9992], ["Si", 0.3383, 0.1741, 1.0], ["Si", 0.4995, 0.5021, 0.0006], ["Si", 0.6704, 0.8401, 0.0], ["Si", 0.5026, 0.0035, 0.0011], ["Si", 0.6685, 0.3385, 0.0], ["Si", 0.8312, 0.6667, 0.0012], ["Si", 0.8347, 0.1761, 0.9992], ["C", 0.1724, 0.6718, 0.0127], ["C", 0.3367, 0.0055, 0.0132], ["C", 0.168, 0.1698, 0.0124], ["C", 0.3317, 0.5001, 0.0127], ["C", 0.5026, 0.8362, 0.0131], ["C", 0.5033, 0.3386, 0.0136], ["C", 0.6667, 0.6711, 0.0134], ["C", 0.8404, 0.0075, 0.0111], ["C", 0.6683, 0.1705, 0.0133], ["C", 0.8342, 0.5034, 0.0137], ["C", 0.0038, 0.8341, 0.012], ["C", 0.9995, 0.3405, 0.0125], ["Si", 0.1678, 0.6675, 0.0526], ["Si", 0.3336, 0.0007, 0.0529], ["Si", 0.1665, 0.167, 0.0525], ["Si", 0.3325, 0.4997, 0.0527], ["Si", 0.5002, 0.8333, 0.0529], ["Si", 0.5006, 0.3342, 0.0531], ["Si", 0.6662, 0.6672, 0.0531], ["Si", 0.8352, 0.0018, 0.0522], ["Si", 0.6671, 0.1674, 0.053], ["Si", 0.8333, 0.5002, 0.0531], ["Si", 0.0011, 0.8336, 0.0525], ["Si", 0.9996, 0.3347, 0.0526], ["C", 0.1667, 0.5, 0.0662], ["C", 0.3333, 0.8333, 0.0662], ["C", 0.1667, 1.0, 0.0662], ["C", 0.3333, 0.3333, 0.0662], ["C", 0.5, 0.6667, 0.0662], ["C", 0.5, 0.1667, 0.0662], ["C", 0.6667, 0.5, 0.0662], ["C", 0.8333, 0.8333, 0.0662], ["C", 0.6667, 1.0, 0.0662], ["C", 0.8333, 0.3333, 0.0662], ["C", 0.0, 0.6667, 0.0662], ["C", 0.0, 0.1667, 0.0662], ["Si", 0.1667, 0.5, 0.106], ["Si", 0.3333, 0.8333, 0.106], ["Si", 0.1667, 1.0, 0.106], ["Si", 0.3333, 0.3333, 0.106], ["Si", 0.5, 0.6667, 0.106], ["Si", 0.5, 0.1667, 0.106], ["Si", 0.6667, 0.5, 0.106], ["Si", 0.8333, 0.8333, 0.106], ["Si", 0.6667, 1.0, 0.106], ["Si", 0.8333, 0.3333, 0.106], ["Si", 0.0, 0.6667, 0.106], ["Si", 0.0, 0.1667, 0.106], ["C", 0.1667, 0.6667, 0.1193], ["C", 0.3333, 0.0, 0.1193], ["C", 0.1667, 0.1667, 0.1193], ["C", 0.3333, 0.5, 0.1193], ["C", 0.5, 0.8333, 0.1193], ["C", 0.5, 0.3333, 0.1193], ["C", 0.6667, 0.6667, 0.1193], ["C", 0.8333, 0.0, 0.1193], ["C", 0.6667, 0.1667, 0.1193], ["C", 0.8333, 0.5, 0.1193], ["C", 0.0, 0.8333, 0.1193], ["C", 0.0, 0.3333, 0.1193], ["Si", 0.1667, 0.6667, 0.1591], ["Si", 0.3333, 0.0, 0.1591], ["Si", 0.1667, 0.1667, 0.1591], ["Si", 0.3333, 0.5, 0.1591], ["Si", 0.5, 0.8333, 0.1591], ["Si", 0.5, 0.3333, 0.1591], ["Si", 0.6667, 0.6667, 0.1591], ["Si", 0.8333, 0.0, 0.1591], ["Si", 0.6667, 0.1667, 0.1591], ["Si", 0.8333, 0.5, 0.1591], ["Si", 0.0, 0.8333, 0.1591], ["Si", 0.0, 0.3333, 0.1591], ["C", 1.0, 0.5, 0.1722], ["C", 0.1667, 0.8333, 0.1722], ["C", 0.0, 0.0, 0.1722], ["C", 0.1667, 0.3333, 0.1722], ["C", 0.3333, 0.6667, 0.1722], ["C", 0.3333, 0.1667, 0.1722], ["C", 0.5, 0.5, 0.1722], ["C", 0.6667, 0.8333, 0.1722], ["C", 0.5, 1.0, 0.1722], ["C", 0.6667, 0.3333, 0.1722], ["C", 0.8333, 0.6667, 0.1722], ["C", 0.8333, 0.1667, 0.1722], ["Si", 1.0, 0.5, 0.2121], ["Si", 0.1667, 0.8333, 0.2121], ["Si", 0.0, 0.0, 0.2121], ["Si", 0.1667, 0.3333, 0.2121], ["Si", 0.3333, 0.6667, 0.2121], ["Si", 0.3333, 0.1667, 0.2121], ["Si", 0.5, 0.5, 0.2121], ["Si", 0.6667, 0.8333, 0.2121], ["Si", 0.5, 1.0, 0.2121], ["Si", 0.6667, 0.3333, 0.2121], ["Si", 0.8333, 0.6667, 0.2121], ["Si", 0.8333, 0.1667, 0.2121], ["C", 0.1667, 0.6667, 0.2254], ["C", 0.3333, 0.0, 0.2254], ["C", 0.1667, 0.1667, 0.2254], ["C", 0.3333, 0.5, 0.2254], ["C", 0.5, 0.8333, 0.2254], ["C", 0.5, 0.3333, 0.2254], ["C", 0.6667, 0.6667, 0.2254], ["C", 0.8333, 0.0, 0.2254], ["C", 0.6667, 0.1667, 0.2254], ["C", 0.8333, 0.5, 0.2254], ["C", 0.0, 0.8333, 0.2254], ["C", 0.0, 0.3333, 0.2254], ["H", 0.1667, 0.6667, 0.2479], ["H", 0.3333, 0.0, 0.2479], ["H", 0.1667, 0.1667, 0.2479], ["H", 0.3333, 0.5, 0.2479], ["H", 0.5, 0.8333, 0.2479], ["H", 0.5, 0.3333, 0.2479], ["H", 0.6667, 0.6667, 0.2479], ["H", 0.8333, 0.0, 0.2479], ["H", 0.6667, 0.1667, 0.2479], ["H", 0.8333, 0.5, 0.2479], ["H", 0.0, 0.8333, 0.2479], ["H", 0.0, 0.3333, 0.2479], ["O", 0.2912, 0.0947, 0.6723], ["O", 0.8271, 0.8225, 0.9164], ["O", 0.9879, 0.9496, 0.672], ["Tb", 0.9325, 0.8211, 0.6329], ["O", 0.9157, 0.6471, 0.8441], ["O", 0.8072, 0.6285, 0.609], ["O", 0.2405, 0.3948, 0.6689], ["O", 0.194, 0.8468, 0.964], ["O", 0.6636, 0.3244, 0.6115], ["O", 0.9588, 0.5861, 0.9032], ["Tb", 0.6989, 0.5946, 0.8209], ["Tb", 0.7795, 0.822, 0.7007], ["O", 0.359, 0.9859, 0.7186], ["O", 0.9177, 0.3881, 0.6695], ["Tb", 0.5284, 0.354, 0.7631], ["O", 0.2721, 0.4349, 0.8445], ["Sc", 0.4639, 0.1928, 0.7006], ["Tb", 0.1408, 0.5114, 0.6431], ["O", 0.3272, 0.1617, 0.614], ["O", 0.4248, 0.3339, 0.7205], ["O", 0.0409, 0.6525, 0.783], ["O", 0.5278, 0.6097, 0.9096], ["Tb", 0.4504, 0.451, 0.8732], ["O", 0.7573, 0.1601, 0.7896], ["Tb", 0.6363, 0.4805, 0.6371], ["Tb", 0.3954, 0.6935, 0.8266], ["O", 0.5732, 0.8359, 0.7989], ["O", 0.9243, 0.387, 0.8476], ["O", 0.7587, 0.2947, 0.9029], ["Tb", 0.3773, 0.842, 0.9346], ["O", 0.8283, 0.1875, 0.9636], ["O", 0.1926, 0.8714, 0.908], ["Tb", 0.0226, 0.2618, 0.861], ["O", 0.9674, 0.8842, 0.7299], ["O", 0.2103, 0.5729, 0.9119], ["Tb", 0.8172, 0.4726, 0.6961], ["O", 0.7422, 0.4655, 0.7872], ["O", 0.3153, 0.2981, 0.9051], ["Tb", 0.8007, 0.998, 0.8116], ["O", 0.4436, 0.8333, 0.88], ["Sc", 0.6424, 0.179, 0.9419], ["O", 0.6124, 0.3206, 0.6709], ["Tb", 0.5248, 0.7009, 0.7619], ["O", 0.6273, 0.4227, 0.8567], ["Tb", 0.0732, 0.7987, 0.8164], ["Tb", 0.9815, 0.4112, 0.9285], ["Tb", 0.2471, 0.3485, 0.8], ["O", 0.2868, 0.5762, 0.7856], ["O", 0.6658, 0.9963, 0.9156], ["Tb", 0.5325, 0.8113, 0.6353], ["O", 0.3469, 0.1865, 0.9661], ["O", 0.7745, 0.0331, 0.8565], ["Sc", 0.6635, 0.6767, 0.9447], ["O", 0.8156, 0.6601, 0.9664], ["O", 0.2613, 0.7752, 0.6689], ["Tb", 0.9959, 0.753, 0.9366], ["O", 0.143, 0.8352, 0.6136], ["O", 0.0208, 0.991, 0.9627], ["O", 0.977, 0.3647, 0.7567], ["O", 0.6657, 0.9292, 0.7284], ["Tb", 0.7661, 0.1634, 0.7447], ["Tb", 0.1731, 0.1878, 0.6436], ["Tb", 0.893, 0.3958, 0.7997], ["O", 0.8662, 0.8075, 0.7988], ["Tb", 0.1322, 0.8911, 0.701], ["O", 0.0068, 0.2336, 0.9075], ["O", 0.6706, 0.6399, 0.7342], ["O", 0.2401, 0.7701, 0.8354], ["O", 0.9928, 0.4943, 0.6116], ["Tb", 0.4519, 0.8583, 0.7007], ["O", 0.551, 0.7214, 0.6771], ["Sc", 0.8208, 0.4643, 0.8724], ["O", 0.1617, 0.3429, 0.613], ["Tb", 0.8795, 0.6978, 0.7568], ["O", 0.5125, 0.9961, 0.6116], ["O", 0.7935, 0.6427, 0.671], ["Tb", 0.732, 0.2167, 0.6431], ["O", 0.662, 0.2795, 0.7285], ["Tb", 0.1435, 0.5833, 0.7498], ["O", 0.5076, 0.0034, 0.9664], ["O", 0.3273, 0.672, 0.6131], ["Tb", 0.3154, 0.4642, 0.936], ["Tb", 0.879, 0.0447, 0.9369], ["O", 0.6701, 0.336, 0.9657], ["O", 0.0279, 0.1872, 0.8175], ["Tb", 0.1808, 0.7073, 0.8799], ["Tb", 0.2766, 0.1027, 0.9267], ["O", 0.0164, 0.0242, 0.6114], ["O", 0.1425, 0.3323, 0.9647], ["O", 0.5779, 0.6705, 0.8489], ["O", 0.499, 0.5105, 0.9658], ["O", 0.0006, 0.5367, 0.9652], ["O", 0.6805, 0.8454, 0.9651], ["O", 0.4912, 0.512, 0.6118], ["O", 0.4681, 0.0907, 0.9148], ["O", 0.5137, 0.5257, 0.7889], ["Tb", 0.6549, 0.8189, 0.8856], ["Tb", 0.3378, 0.9736, 0.6394], ["O", 0.7079, 0.8302, 0.6113], ["O", 0.0064, 0.6475, 0.7225], ["O", 0.348, 0.6701, 0.9645], ["O", 0.3412, 0.2247, 0.7874], ["Tb", 0.6052, 0.0835, 0.8804], ["Tb", 0.408, 0.506, 0.6985], ["O", 0.3543, 0.6393, 0.7265], ["O", 0.5644, 0.0063, 0.665], ["O", 0.8308, 0.1579, 0.6116]]}, "definitions": "The barrier for holes is the channel's valence edge less the insulator's, and that for electrons is the insulator's conduction edge less the channel's. By our own rule, the glass's valence edge passes over one filled level for every 20 anions, which in oxides usually puts it 0.2 to 0.7 eV under the highest, and with nitrogen can put it further. Its conduction edge passes over up to as many empty levels that are spread over fewer than ten atoms.", "run_times": ["r²SCAN and HSE06 on the channel's crystal in our DFT code (8 atoms): 8 s on 16 vCPUs (Intel Xeon).", "melt, quench and vibrations of the glass with PET-MAD, 6 runs (100 atoms): 1,042 to 1,573 s each on 4 vCPUs (AMD EPYC, Intel Xeon).", "r²SCAN relaxation of the glass in our DFT code, 6 runs (100 atoms): 205 to 774 s each on 16 vCPUs (Intel Xeon).", "levels of the glass in our DFT code, once with HSE06 and twice with dielectric-dependent PBE0, 6 runs (100 atoms): 378 to 716 s each on 16 vCPUs (Intel Xeon).", "melt and quench of the insulator on the channel with PET-MAD, 10 runs (275 atoms): 1,045 to 3,206 s each on 16 vCPUs (AMD EPYC, Intel Xeon).", "r²SCAN relaxation of the stack in our DFT code, 10 runs (371 atoms): 360 to 822 s each on 16 vCPUs (Intel Xeon)."]}